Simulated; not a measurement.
{"formula": "La2RhPtSi4", "space_group": "Amm2", "property": "plasma frequency and Fermi velocity", "method": {"name": "r²SCAN", "program": "The DFT code and BoltzTraP2 26.3.1", "known_error": "In our tests on 28 metals, its plasma frequencies missed the measured ones by 13% in the median and were mostly too high, most of all in the magnets Fe and FeSn, at 1.7 and 2.6 times the measured."}, "notes": ["BoltzTraP2 interpolated the bands from 4232 irreducible k-points. The sums over the Fermi surface are at 300 K, without spin–orbit coupling. The plasma frequency is Drude's, unscreened. All electrons are taken to have one mean free path λ, which isn't calculated. Correlations that make electrons heavier are left out.", "These are the figures of the magnetic order that is given, and can change much with that order.", "The remaining notes are on the crystal's structure and ground state.", "The magnetic orders were compared without spin–orbit coupling, which is strong on Rh, and can change which is lowest."], "caution": "The crystal's structure or ground state is in some doubt; see the notes after the results.", "structure": {"cell": {"a": 4.165, "b": 4.268, "c": 17.27}, "sites": [["La", "2a", 0, 0, 0], ["La", "2b", 0.5, 0, 0.2017], ["Rh", "2a", 0, 0, 0.3497], ["Pt", "2b", 0.5, 0, 0.8521], ["Si", "2a", 0, 0, 0.6365], ["Si", "2a", 0, 0, 0.779], ["Si", "2b", 0.5, 0, 0.4221], ["Si", "2b", 0.5, 0, 0.5647]], "relaxed_in": "r²SCAN", "starting_structure": "a calculated one from the Open Quantum Materials Database"}, "values": {"plasma_frequency_eV": 3.32, "rms_fermi_velocity_1e5_m_per_s": 4.28, "resistivity_times_mean_free_path_1e-16_ohm_m2": 21.3, "lowest_plasma_frequency_eV": 2.8, "highest_plasma_frequency_eV": 3.58, "resistivity_times_mean_free_path_along_best_axis_1e-16_ohm_m2": 17.8, "resistivity_times_mean_free_path_along_worst_axis_1e-16_ohm_m2": 24.1, "spin_polarisation_of_current_percent": 27}, "ground_state": {"method": "r²SCAN", "program": "dft", "energy_above_hull_meV_per_atom": 85, "magnetic_order": "ferromagnetic", "kind_of_order_is_decided_in_this_method": false}, "notes_on_the_results": {"notes": ["The plasma frequency is 3.58 eV along a, 3.52 along c and 2.80 along b, with a root mean square of 3.32.", "The resistivity times λ is 17.8 × 10⁻¹⁶ Ω m² along a, 23.2 along c and 24.1 along b, with a harmonic mean of 21.3.", "The mean plasma frequency is 2.65 eV for the majority spin and 2.00 eV for the minority spin, which add in squares. In these sums the two spins have 0.26 and 0.18 states per eV and atom, with root-mean-square velocities of 4.41 and 4.07 × 10⁵ m/s. With one relaxation time, the current's spin polarisation is 27%, in favour of the majority spin.", "The remaining notes are on the crystal's structure and ground state.", "The magnetic order is undecided, since the lowest states are too close to rank with confidence. DFT often gives a metal weak moments that the real one lacks, so this one's may not be real."]}, "run_times": {"this_property": ["r²SCAN single point with band energies, 14 runs (8 atoms, 576 k-points, spin-polarised): from 20 s (bands at 238 k-points) to 70 s (bands at 847 k-points) on 16 vCPUs, summing to 10 min.", "BoltzTraP2, band interpolation and Boltzmann transport, 4 runs (8 atoms, 10 bands): from 5 s (102 irreducible k-points) to 20 s (1,539 irreducible k-points) on 4 vCPUs (AMD EPYC), summing to 38 s.", "BoltzTraP2, band interpolation and Boltzmann transport (8 atoms, 10 bands, 4,232 irreducible k-points): 72 s on 32 vCPUs (AMD EPYC).", "Together these used 3.4 vCPU-hours."]}}